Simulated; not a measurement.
{"conductor": "Rh (fcc)", "space_group": "Fm-3m (225)", "shape": "a free-standing (111) film", "atoms_in_the_bare_cut's_repeat": "Rh3", "nominal_thickness_nm_at_r²SCAN's_lattice": 0.66, "series": ["The (111) films of Rh (fcc)", "Conductors' bare films of about 0.7 nm in thickness"], "about": "The ballistic conductance counts the channels that are open along the current, with the atoms at rest. It's the most that this perfect periodic structure could pass, with ideal contacts, and isn't a resistivity: a real line conducts far less once it's longer than a mean free path, and roughness can scatter its surface's states most.", "method": "Plane-wave PAW DFT in VASP, in r²SCAN, PBEsol, RPBE and PBEsol+SOC, at 450 eV, with the datasets Rh_pv, about 15 Å of vacuum and no dipole correction. The structure is r²SCAN's, and in PBEsol and RPBE it's scaled evenly to that method's own bulk volume, without being relaxed again. PBEsol+SOC adds spin–orbit coupling to PBEsol's converged potential, without further self-consistency. The self-consistent run, which gives the work function, has a Gaussian smearing of 0.06 eV, and k-points that span 60 Å or more. In its fixed potential we took the bands and their slopes at 1098 k-points in r²SCAN, on a mesh that is 3 times as fine near the Fermi level. Our own script then continued each level linearly across its cell of that mesh, found the chemical potential at 300 K, and averaged the number of open channels over the electrons' energies. The bulk's values are calculated likewise, along the same direction. The nominal thickness is that of a layer that holds the conductor's atoms at the bulk's mean volume for an atom. The excess energy is at 0 K, over as much of the bulk crystal as its atoms make. 1 fΩ m² is 10⁻¹⁵ Ω m², and one quantum is 77.5 µS.", "structure_found_by": "It's a flat cut through the crystal. It keeps r²SCAN's bulk lattice along its plane, in the shortest repeat. PBEsol relaxed all its atoms, both as cut and from a shaken start with no symmetry. The shaken one ended no lower, to within 4 meV, so r²SCAN then relaxed the other. Longer repeats and other packings weren't searched, so it needn't be the lowest form, and a real film might reconstruct or break up. r²SCAN's relaxation has 0.1 eV of smearing, and k-points that span 40 Å or more. With those it also tried a start with parallel moments and one with mixed signs. No moment of 0.1 μB stayed that lowers the cell by 3 meV, so the final runs start with no spin.", "tests": "Our sums gave free electrons' exact conductance within 1% in one, two and three dimensions, but they can miscount at a node or a small gap, usually upwards, unless the mesh there is very fine. Several metals' bulk conductances are within about 1% of those that a second code, our DFT code, gave by another method, and CoSi's and CuAl2's within 3%. A finer mesh moved most tested bulks' by at most about 1%. In seven films, of Cu, Ru, Mo, NiAl, MoP, CoSi and NbAs, a cutoff of 600 eV, 5 Å more vacuum, denser k-points or a finer mesh for the bands moved r²SCAN's conductance by at most 1.1%, its excess energy by 0.4% and its work function by 0.03 eV (0.7%). ", "lab_check": "The conductance hasn't been checked against measurements. The work functions missed our check, on 24 clean faces of ten elements, in films of 1.5 nm or more, against Derry, Kern and Worth's recommended values (as arXiv:1902.07811 quotes them). On average r²SCAN's were 0.28 eV (5.9%) off, PBEsol's 0.20 eV (4.2%) and RPBE's 0.41 eV (8.7%), mostly too low, where our mark was 5%. Their changes between faces were 38 to 43% off, against a mark of 35%, though about 89% had the right sign.", "results": {"r²SCAN": {"ballistic_conductance_along": {"[10-1]": {"in_quanta_of_2e2_over_h_per_nm_of_width": 17.9, "per_area_of_the_cross_section_per_fOhm_m2": 2.1, "the_bulk's_per_fOhm_m2": 2.31, "over_the_bulk's": 0.909, "quanta_with_the_chemical_potential_shifted_by_eV": {"-0.2": 18.5, "-0.1": 18.5, "+0.1": 17.1, "+0.2": 16.9}, "conductivity_over_the_bulk's_if_all_states_had_one_lifetime": 0.684}, "[1-21]": {"in_quanta_of_2e2_over_h_per_nm_of_width": 17.3, "per_area_of_the_cross_section_per_fOhm_m2": 2.03, "the_bulk's_per_fOhm_m2": 2.31, "over_the_bulk's": 0.881, "quanta_with_the_chemical_potential_shifted_by_eV": {"-0.2": 18.1, "-0.1": 18.1, "+0.1": 16.5, "+0.2": 16.3}, "conductivity_over_the_bulk's_if_all_states_had_one_lifetime": 0.684}}, "density_of_states_at_the_chemical_potential_per_eV_and_atom_of_the_conductor": 1.48, "the_bulk's_density_of_states": 1.23, "work_function_eV": 5.02, "excess_energy_eV_per_atom": 0.576, "excess_energy_per_nominal_surface_J_m2": 2.21}, "PBEsol": {"lengths_scaled_by": 0.9935, "ballistic_conductance_along": {"[10-1]": {"in_quanta_of_2e2_over_h_per_nm_of_width": 17.9, "per_area_of_the_cross_section_per_fOhm_m2": 2.12, "the_bulk's_per_fOhm_m2": 2.33, "over_the_bulk's": 0.911, "quanta_with_the_chemical_potential_shifted_by_eV": {"-0.2": 19.1, "-0.1": 19.0, "+0.1": 17.5, "+0.2": 17.7}, "conductivity_over_the_bulk's_if_all_states_had_one_lifetime": 0.678}, "[1-21]": {"in_quanta_of_2e2_over_h_per_nm_of_width": 17.4, "per_area_of_the_cross_section_per_fOhm_m2": 2.06, "the_bulk's_per_fOhm_m2": 2.32, "over_the_bulk's": 0.887, "quanta_with_the_chemical_potential_shifted_by_eV": {"-0.2": 18.7, "-0.1": 18.6, "+0.1": 16.9, "+0.2": 17.1}, "conductivity_over_the_bulk's_if_all_states_had_one_lifetime": 0.678}}, "density_of_states_at_the_chemical_potential_per_eV_and_atom_of_the_conductor": 1.51, "the_bulk's_density_of_states": 1.24, "work_function_eV": 5.19, "excess_energy_eV_per_atom": 0.618, "excess_energy_per_nominal_surface_J_m2": 2.4}, "RPBE": {"lengths_scaled_by": 1.0128, "ballistic_conductance_along": {"[10-1]": {"in_quanta_of_2e2_over_h_per_nm_of_width": 17.6, "per_area_of_the_cross_section_per_fOhm_m2": 2.05, "the_bulk's_per_fOhm_m2": 2.26, "over_the_bulk's": 0.905, "quanta_with_the_chemical_potential_shifted_by_eV": {"-0.2": 18.4, "-0.1": 18.5, "+0.1": 17.1, "+0.2": 16.9}, "conductivity_over_the_bulk's_if_all_states_had_one_lifetime": 0.677}, "[1-21]": {"in_quanta_of_2e2_over_h_per_nm_of_width": 17.1, "per_area_of_the_cross_section_per_fOhm_m2": 1.99, "the_bulk's_per_fOhm_m2": 2.26, "over_the_bulk's": 0.881, "quanta_with_the_chemical_potential_shifted_by_eV": {"-0.2": 18.0, "-0.1": 18.1, "+0.1": 16.5, "+0.2": 16.4}, "conductivity_over_the_bulk's_if_all_states_had_one_lifetime": 0.677}}, "density_of_states_at_the_chemical_potential_per_eV_and_atom_of_the_conductor": 1.68, "the_bulk's_density_of_states": 1.38, "work_function_eV": 4.86, "excess_energy_eV_per_atom": 0.475, "excess_energy_per_nominal_surface_J_m2": 1.78}, "PBEsol+SOC": {"lengths_scaled_by": 0.9935, "ballistic_conductance_along": {"[10-1]": {"in_quanta_of_2e2_over_h_per_nm_of_width": 17.6, "per_area_of_the_cross_section_per_fOhm_m2": 2.08, "the_bulk's_per_fOhm_m2": 2.28, "over_the_bulk's": 0.911, "quanta_with_the_chemical_potential_shifted_by_eV": {"-0.2": 18.9, "-0.1": 18.8, "+0.1": 16.8, "+0.2": 16.4}, "conductivity_over_the_bulk's_if_all_states_had_one_lifetime": 0.672}, "[1-21]": {"in_quanta_of_2e2_over_h_per_nm_of_width": 17.1, "per_area_of_the_cross_section_per_fOhm_m2": 2.02, "the_bulk's_per_fOhm_m2": 2.28, "over_the_bulk's": 0.889, "quanta_with_the_chemical_potential_shifted_by_eV": {"-0.2": 18.5, "-0.1": 18.4, "+0.1": 16.4, "+0.2": 15.8}, "conductivity_over_the_bulk's_if_all_states_had_one_lifetime": 0.672}}, "density_of_states_at_the_chemical_potential_per_eV_and_atom_of_the_conductor": 1.54, "the_bulk's_density_of_states": 1.24}}, "agreement_on_the_conductance_per_area": {"[10-1]": {"range_across_methods_as_percent_of_their_mean": 4, "it_is": "below the bulk's in every method"}, "[1-21]": {"range_across_methods_as_percent_of_their_mean": 4, "it_is": "below the bulk's in every method"}}, "inside_the_film": {"about": "In r²SCAN. The shares of the conductance along [10-1] weigh each state by its projections on the atoms' spheres, which favour d orbitals.", "layers": 3, "spacings_of_the_top_layers_in_the_bulk_and_here_A": [[2.197, 2.135], [2.197, 2.135]], "percent_of_the_conductance_by_layer_from_the_top": [["Rh", 32.9], ["Rh", 34.3], ["Rh", 32.9]]}, "structure_in_r²SCAN": {"repeat_A": [[2.6902, 0.0, 0.0], [1.3451, 2.3298, 0.0]], "currents'_directions": {"[10-1]": [1.0, 0.0, 0.0], "[1-21]": [0.0, -1.0, 0.0]}, "atoms_A": [["Rh", 2.69, 1.553, 7.565], ["Rh", 1.345, 0.777, 9.7], ["Rh", 0.0, 0.0, 11.835]]}, "run_times": ["r²SCAN relaxation of a bulk crystal, in VASP, 2 runs (1 atoms): 15 to 30 s each on 16 vCPUs (AMD EPYC).", "r²SCAN bands of a bulk crystal, in VASP (1 atoms): 231 s on 16 vCPUs (Intel Xeon).", "PBEsol relaxation of a bulk crystal, in VASP, 2 runs (1 atoms): 5 to 12 s each on 16 vCPUs (AMD EPYC).", "PBEsol bands of a bulk crystal, in VASP (1 atoms): 99 s on 16 vCPUs (AMD EPYC).", "RPBE relaxation of a bulk crystal, in VASP, 2 runs (1 atoms): 14 to 16 s each on 16 vCPUs (AMD EPYC).", "RPBE bands of a bulk crystal, in VASP (1 atoms): 103 s on 16 vCPUs (AMD EPYC).", "PBEsol bands with spin–orbit coupling of a bulk crystal, in VASP (1 atoms): 323 s on 16 vCPUs (AMD EPYC).", "PBEsol relaxation of a film, in VASP, 2 runs (3 atoms): 28 to 78 s each on 16 vCPUs (AMD EPYC).", "r²SCAN relaxation of a film, in VASP (3 atoms): 98 s on 16 vCPUs (Intel Xeon).", "r²SCAN single point of a film, in VASP, 2 runs (3 atoms): 131 to 147 s each on 16 vCPUs (AMD EPYC).", "r²SCAN bands of a film, in VASP (3 atoms): 680 s on 16 vCPUs (Intel Xeon).", "r²SCAN single point of a bulk crystal, in VASP (1 atoms): 71 s on 16 vCPUs (Intel Xeon).", "PBEsol bands of a film, in VASP (3 atoms): 296 s on 16 vCPUs (AMD EPYC).", "PBEsol single point of a bulk crystal, in VASP (1 atoms): 22 s on 16 vCPUs (AMD EPYC).", "RPBE bands of a film, in VASP (3 atoms): 202 s on 16 vCPUs (AMD EPYC).", "RPBE single point of a bulk crystal, in VASP (1 atoms): 17 s on 16 vCPUs (AMD EPYC).", "PBEsol bands with spin–orbit coupling of a film, in VASP (3 atoms): 847 s on 16 vCPUs (AMD EPYC)."]}